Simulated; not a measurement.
{"material": "amorphous CaO on GaAs", "family": "amorphous insulators on silicon, germanium and other cubic channels", "design": {"channel": "GaAs", "host": "Ca", "guest": null, "share": 0.1, "nitrogen": 0}, "what": "one periodic stack of amorphous CaO and GaAs(001), with two interfaces", "formula": "Ca71Ga48As40O83", "method": "A stack is periodic, with two abrupt interfaces on GaAs(001), and has no native oxide, interlayer, hydrogen or fixed charge. Both of the channel's faces end in Ga. The insulator has just enough extra anions to take the electrons of the faces' cut bonds. The insulator was melted and quenched between the faces by the learned potential PET-MAD, with every mass set to 25 u, under restraints that keep the channel whole, its back bonds free of anions, the anions apart and the film unpolarised. Then r²SCAN relaxed it for up to about eight steps at one k-point, with the channel's inner planes held, and lined up the two sides by the potentials at their atoms. The insulator's edges are medians over 6 cells of the glass alone, which PET-MAD quenched and r²SCAN relaxed. They are from PBE0 with 1/ε∞ of exact exchange, in one snapshot of PET-MAD's zero-point and 300 K vibrations. The channel's edges are HSE06's at r²SCAN's lattice, with the valence edge raised as spin–orbit coupling raises r²SCAN's. The code is our DFT code, but for the channel's lattice and spin–orbit shift and the glass's ε∞, which are VASP's.", "check_against_measurements": {"summary": "This method failed its check, against internal photoemission from one group on 12 channels and photoemission from seven groups on silicon. Between channels, a change in the insulator's conduction edge over the channel's valence edge was 0.68 eV off (root mean square), where 0.5 was allowed and predicting no change gives 0.70. A change of insulator was 0.69 eV off for electrons, against 0.64, and 0.87 for holes, against 0.92. Without silica, both were about twice as far off as predicting no change. Against internal photoemission, the conduction edges of insulators other than silica lay 0.5 eV too low on silicon, on average, and 0.5 eV too high on germanium. Barriers for holes were 0.7 eV too high on average, and Al₂O₃'s and HfO₂'s on silicon 0.9 to 2.3 eV too high. Nine of the alloy channels weren't compared, SiGe among them. The channel's gap, which the barrier for electrons subtracts, is unchecked, as are the density, the permittivity and the bonds.", "properties": {}}, "caveats": ["The potential feels no long-range field, and it sets where the ions near the interface end up, and so the interface's dipole. Melting eight pairs again in r²SCAN moved their mean barriers by up to 0.7 eV, and the standard errors leave that out.", "A stack has a gap if r²SCAN gives it over 0.3 eV at its one k-point. The others are averaged in, and the mean is unsound if they are the majority.", "By our own rule, a cell is partly crystallised if its cations' strongest Bragg peak is over half a perfect crystal's. Glassy ones have 0.15 to 0.4 of it, and some lie between.", "The hybrid's gaps of these glasses can miss those of real films by about 2 eV either way. Silica's is 9.9 eV against a measured 8.9 (Afanas'ev and Stesmans, 2000)."], "this_stack": {"electron_barrier_ev": 0.987, "hole_barrier_ev": 2.55, "r2scan_gap_at_one_k_point_ev": 1.86}, "mean_of_all_stacks": {"electron_barrier_ev": 1.295, "hole_barrier_ev": 2.241, "percent_with_a_gap": 100.0}, "partly_crystallised": false, "strongest_bragg_peak_of_the_cations": 0.259, "mean_atom_of_the_channel_faces": {"bonds_to_insulator_anions": 2.0, "bonds_to_insulator_cations": 0.0, "bonds_along_the_face": 0.0, "share_with_under_four_bonds": 0.0}, "largest_force_left_ev_angstrom": 0.104, "quench_ps": 13.8, "structure_from_learned_potential": {"lattice_angstrom": [[11.336, 0.0, 0.0], [0.0, 11.336, 0.0], [0.0, 0.0, 41.654]], "sites_fractional": [["Ga", 0.0372, 0.0159, 0.3415], ["Ga", 0.2261, 0.2528, 0.3374], ["Ga", 0.9875, 0.4907, 0.3401], ["Ga", 0.2835, 0.7899, 0.3447], ["Ga", 0.4965, 0.9847, 0.3426], ["Ga", 0.7896, 0.2625, 0.3386], ["Ga", 0.5212, 0.51, 0.3433], ["Ga", 0.7278, 0.7226, 0.3453], ["As", 0.1215, 0.3858, 0.3029], ["As", 0.3818, 0.1335, 0.3096], ["As", 0.1362, 0.8746, 0.3069], ["As", 0.3812, 0.6304, 0.3101], ["As", 0.6325, 0.3717, 0.3083], ["As", 0.8844, 0.1137, 0.3063], ["As", 0.6234, 0.8654, 0.3079], ["As", 0.8727, 0.6291, 0.3078], ["Ga", 0.9999, 0.2495, 0.2713], ["Ga", 0.2566, 0.0065, 0.2732], ["Ga", 0.0013, 0.751, 0.2731], ["Ga", 0.256, 0.5079, 0.2724], ["Ga", 0.503, 0.2522, 0.2732], ["Ga", 0.7475, 0.9954, 0.2731], ["Ga", 0.4998, 0.749, 0.2724], ["Ga", 0.7517, 0.5012, 0.2729], ["As", 0.125, 0.125, 0.2381], ["As", 0.375, 0.375, 0.2381], ["As", 0.125, 0.625, 0.2381], ["As", 0.375, 0.875, 0.2381], ["As", 0.625, 0.125, 0.2381], ["As", 0.875, 0.375, 0.2381], ["As", 0.625, 0.625, 0.2381], ["As", 0.875, 0.875, 0.2381], ["Ga", 0.0, 0.0, 0.2041], ["Ga", 0.25, 0.25, 0.2041], ["Ga", 0.0, 0.5, 0.2041], ["Ga", 0.25, 0.75, 0.2041], ["Ga", 0.5, 0.0, 0.2041], ["Ga", 0.75, 0.25, 0.2041], ["Ga", 0.5, 0.5, 0.2041], ["Ga", 0.75, 0.75, 0.2041], ["As", 0.125, 0.375, 0.1701], ["As", 0.375, 0.125, 0.1701], ["As", 0.125, 0.875, 0.1701], ["As", 0.375, 0.625, 0.1701], ["As", 0.625, 0.375, 0.1701], ["As", 0.875, 0.125, 0.1701], ["As", 0.625, 0.875, 0.1701], ["As", 0.875, 0.625, 0.1701], ["Ga", 0.0, 0.25, 0.1361], ["Ga", 0.25, 0.0, 0.1361], ["Ga", 0.0, 0.75, 0.1361], ["Ga", 0.25, 0.5, 0.1361], ["Ga", 0.5, 0.25, 0.1361], ["Ga", 0.75, 0.0, 0.1361], ["Ga", 0.5, 0.75, 0.1361], ["Ga", 0.75, 0.5, 0.1361], ["As", 0.125, 0.125, 0.1021], ["As", 0.375, 0.375, 0.1021], ["As", 0.125, 0.625, 0.1021], ["As", 0.375, 0.875, 0.1021], ["As", 0.625, 0.125, 0.1021], ["As", 0.875, 0.375, 0.1021], ["As", 0.625, 0.625, 0.1021], ["As", 0.875, 0.875, 0.1021], ["Ga", 0.9995, 0.0011, 0.0686], ["Ga", 0.2528, 0.245, 0.0675], ["Ga", 0.9974, 0.5031, 0.0674], ["Ga", 0.2531, 0.7453, 0.0684], ["Ga", 0.5071, 0.9944, 0.0674], ["Ga", 0.7495, 0.2515, 0.0673], ["Ga", 0.5, 0.4984, 0.0685], ["Ga", 0.753, 0.7501, 0.0687], ["As", 0.1273, 0.3759, 0.0345], ["As", 0.3773, 0.1104, 0.033], ["As", 0.1234, 0.8692, 0.0371], ["As", 0.3754, 0.6177, 0.0326], ["As", 0.6223, 0.3774, 0.0337], ["As", 0.88, 0.1291, 0.0331], ["As", 0.6415, 0.8758, 0.0325], ["As", 0.8699, 0.6289, 0.0332], ["Ga", 0.0272, 0.2334, 0.0001], ["Ga", 0.229, 0.9976, 0.0008], ["Ga", 0.9879, 0.7676, 0.0005], ["Ga", 0.2728, 0.4628, 0.9985], ["Ga", 0.4825, 0.26, 0.0025], ["Ga", 0.7932, 0.9834, 0.9969], ["Ga", 0.5268, 0.7288, 0.0027], ["Ga", 0.7243, 0.5246, 0.9991], ["O", 0.3671, 0.347, 0.9813], ["Ca", 0.1686, 0.1323, 0.6325], ["Ca", 0.7243, 0.4204, 0.5815], ["O", 0.3025, 0.088, 0.5146], ["O", 0.5309, 0.0201, 0.671], ["O", 0.4658, 0.736, 0.4328], ["Ca", 0.7676, 0.5359, 0.9194], ["Ca", 0.0449, 0.0191, 0.9473], ["O", 0.5428, 0.5491, 0.4861], ["O", 0.5001, 0.0729, 0.5791], ["Ca", 0.5499, 0.239, 0.3861], ["O", 0.2098, 0.0665, 0.6801], ["O", 0.0204, 0.2404, 0.5197], ["Ca", 0.9067, 0.539, 0.5436], ["Ca", 0.2584, 0.7187, 0.9665], ["Ca", 0.4776, 0.9633, 0.5325], ["Ca", 0.7606, 0.5693, 0.479], ["Ca", 0.313, 0.3189, 0.4227], ["Ca", 0.9554, 0.9695, 0.6152], ["O", 0.0784, 0.7642, 0.8736], ["Ca", 0.7782, 0.2109, 0.4319], ["O", 0.2123, 0.5067, 0.9593], ["O", 0.5121, 0.7815, 0.6278], ["O", 0.8453, 0.6076, 0.6491], ["Ca", 0.7896, 0.0003, 0.3796], ["Ca", 0.7412, 0.9386, 0.9122], ["O", 0.7376, 0.8365, 0.6766], ["Ca", 0.0073, 0.4921, 0.959], ["Ca", 0.0425, 0.2801, 0.3958], ["O", 0.2388, 0.5129, 0.433], ["O", 0.1909, 0.0849, 0.9115], ["O", 0.1494, 0.1826, 0.4345], ["O", 0.9426, 0.411, 0.5901], ["O", 0.2532, 0.9573, 0.6179], ["Ca", 0.5493, 0.7587, 0.4818], ["O", 0.6625, 0.3742, 0.9162], ["Ca", 0.034, 0.5389, 0.4395], ["Ca", 0.5364, 0.8179, 0.6812], ["O", 0.9601, 0.5462, 0.4917], ["Ca", 0.4961, 0.2545, 0.6009], ["O", 0.2428, 0.8087, 0.7976], ["Ca", 0.9172, 0.7553, 0.679], ["Ca", 0.202, 0.2539, 0.4966], ["O", 0.7462, 0.4429, 0.5246], ["Ca", 0.7297, 0.0163, 0.6588], ["Ca", 0.2468, 0.5279, 0.3781], ["O", 0.2715, 0.9389, 0.4421], ["O", 0.0092, 0.7126, 0.5524], ["Ca", 0.2035, 0.2511, 0.9411], ["Ca", 0.5927, 0.5645, 0.539], ["O", 0.6325, 0.3578, 0.4258], ["Ca", 0.0155, 0.7557, 0.3811], ["Ca", 0.2426, 0.5362, 0.906], ["O", 0.5308, 0.9623, 0.4788], ["O", 0.7615, 0.6261, 0.5759], ["Ca", 0.7102, 0.7381, 0.6254], ["Ca", 0.3227, 0.4431, 0.578], ["O", 0.5204, 0.434, 0.5766], ["Ca", 0.2596, 0.7379, 0.4348], ["Ca", 0.2916, 0.362, 0.8457], ["Ca", 0.8734, 0.2886, 0.6315], ["O", 0.552, 0.2112, 0.9651], ["Ca", 0.3421, 0.1168, 0.8771], ["O", 0.5888, 0.0177, 0.377], ["O", 0.2922, 0.181, 0.8308], ["Ca", 0.2804, 0.002, 0.8041], ["Ca", 0.9869, 0.7538, 0.492], ["O", 0.2354, 0.6956, 0.4894], ["O", 0.0313, 0.5442, 0.3802], ["Ca", 0.0849, 0.0387, 0.7174], ["O", 0.215, 0.7262, 0.3798], ["O", 0.0012, 0.2789, 0.9582], ["O", 0.6124, 0.6186, 0.9785], ["O", 0.0507, 0.6944, 0.9658], ["O", 0.8976, 0.3677, 0.3556], ["O", 0.2877, 0.9352, 0.8616], ["Ca", 0.3704, 0.0347, 0.7074], ["O", 0.7513, 0.2044, 0.3782], ["Ca", 0.2255, 0.8195, 0.7446], ["O", 0.7868, 0.9961, 0.5364], ["O", 0.7431, 0.7383, 0.9145], ["O", 0.8122, 0.4547, 0.9684], ["Ca", 0.0865, 0.2964, 0.5665], ["O", 0.4484, 0.449, 0.3789], ["Ca", 0.0882, 0.9635, 0.8728], ["O", 0.239, 0.0201, 0.751], ["O", 0.2238, 0.9153, 0.9631], ["O", 0.2814, 0.2569, 0.5992], ["Ca", 0.1686, 0.6103, 0.5331], ["O", 0.0084, 0.7514, 0.4359], ["O", 0.8087, 0.7997, 0.3763], ["O", 0.3815, 0.3132, 0.4737], ["O", 0.9164, 0.3619, 0.4344], ["O", 0.9277, 0.1167, 0.6511], ["O", 0.6388, 0.6012, 0.363], ["O", 0.4101, 0.1433, 0.4127], ["Ca", 0.9532, 0.7549, 0.9185], ["O", 0.9666, 0.5476, 0.9078], ["Ca", 0.4504, 0.9672, 0.6242], ["Ca", 0.7295, 0.0098, 0.4843], ["O", 0.3468, 0.6973, 0.9153], ["Ca", 0.7609, 0.8032, 0.5463], ["Ca", 0.2413, 0.0561, 0.3974], ["Ca", 0.2362, 0.8995, 0.499], ["Ca", 0.161, 0.8069, 0.586], ["Ca", 0.2555, 0.7447, 0.8461], ["O", 0.7461, 0.6057, 0.4289], ["Ca", 0.7032, 0.0779, 0.5782], ["Ca", 0.958, 0.617, 0.6093], ["O", 0.7702, 0.7672, 0.4893], ["Ca", 0.8864, 0.332, 0.4919], ["O", 0.3243, 0.3362, 0.8995], ["O", 0.1451, 0.1289, 0.9871], ["O", 0.037, 0.7944, 0.6318], ["Ca", 0.9771, 0.0559, 0.5317], ["O", 0.7638, 0.9305, 0.6089], ["Ca", 0.0351, 0.9897, 0.4415], ["Ca", 0.1985, 0.8614, 0.6655], ["O", 0.0457, 0.9406, 0.4937], ["O", 0.1271, 0.1401, 0.355], ["Ca", 0.2739, 0.069, 0.5684], ["Ca", 0.0209, 0.5918, 0.8588], ["Ca", 0.7899, 0.4536, 0.3989], ["O", 0.4532, 0.8158, 0.972], ["O", 0.5583, 0.7691, 0.5393], ["Ca", 0.4723, 0.924, 0.4158], ["O", 0.0643, 0.0918, 0.5816], ["Ca", 0.5811, 0.3419, 0.4786], ["O", 0.7327, 0.0437, 0.9598], ["O", 0.3694, 0.911, 0.3636], ["O", 0.3099, 0.8756, 0.5526], ["O", 0.5257, 0.9439, 0.9158], ["Ca", 0.5348, 0.0104, 0.965], ["O", 0.0091, 0.9641, 0.3827], ["O", 0.9375, 0.9533, 0.9065], ["Ca", 0.3888, 0.1007, 0.4653], ["O", 0.8215, 0.0037, 0.4343], ["Ca", 0.7521, 0.2641, 0.9526], ["O", 0.203, 0.5341, 0.8528], ["Ca", 0.4246, 0.7403, 0.5798], ["Ca", 0.8088, 0.7886, 0.4315], ["Ca", 0.3273, 0.8992, 0.9148], ["O", 0.0694, 0.8474, 0.709], ["Ca", 0.485, 0.3581, 0.9327], ["O", 0.2611, 0.6305, 0.5815], ["Ca", 0.3388, 0.5137, 0.4807], ["Ca", 0.5453, 0.7399, 0.9283], ["O", 0.222, 0.3335, 0.3751], ["O", 0.916, 0.8952, 0.9812], ["Ca", 0.5539, 0.5675, 0.4171], ["O", 0.7023, 0.2481, 0.6088], ["O", 0.2195, 0.4185, 0.5327], ["O", 0.3552, 0.839, 0.7028], ["O", 0.7308, 0.2084, 0.4826]]}, "structure_after_r2scan": {"lattice_angstrom": [[11.336, 0.0, 0.0], [0.0, 11.336, 0.0], [0.0, 0.0, 41.654]], "sites_fractional": [["Ga", 0.0325, 0.0153, 0.3399], ["Ga", 0.2224, 0.252, 0.3365], ["Ga", 0.9833, 0.4892, 0.3392], ["Ga", 0.2794, 0.787, 0.3434], ["Ga", 0.4919, 0.9826, 0.341], ["Ga", 0.7873, 0.2603, 0.3373], ["Ga", 0.5151, 0.5082, 0.3425], ["Ga", 0.7236, 0.7187, 0.344], ["As", 0.1198, 0.3862, 0.3021], ["As", 0.3795, 0.1336, 0.3091], ["As", 0.1335, 0.8735, 0.306], ["As", 0.3791, 0.6297, 0.3092], ["As", 0.6294, 0.3705, 0.3079], ["As", 0.882, 0.1128, 0.305], ["As", 0.6215, 0.8639, 0.3072], ["As", 0.87, 0.6279, 0.3068], ["Ga", 0.9991, 0.249, 0.2711], ["Ga", 0.2554, 0.0056, 0.273], ["Ga", 0.0001, 0.75, 0.2728], ["Ga", 0.2556, 0.5072, 0.2721], ["Ga", 0.5019, 0.251, 0.2728], ["Ga", 0.7455, 0.9936, 0.2727], ["Ga", 0.4987, 0.7479, 0.2718], ["Ga", 0.7498, 0.4995, 0.2727], ["As", 0.125, 0.125, 0.2381], ["As", 0.375, 0.375, 0.2381], ["As", 0.125, 0.625, 0.2381], ["As", 0.375, 0.875, 0.2381], ["As", 0.625, 0.125, 0.2381], ["As", 0.875, 0.375, 0.2381], ["As", 0.625, 0.625, 0.2381], ["As", 0.875, 0.875, 0.2381], ["Ga", 0.0, 0.0, 0.2041], ["Ga", 0.25, 0.25, 0.2041], ["Ga", 0.0, 0.5, 0.2041], ["Ga", 0.25, 0.75, 0.2041], ["Ga", 0.5, 0.0, 0.2041], ["Ga", 0.75, 0.25, 0.2041], ["Ga", 0.5, 0.5, 0.2041], ["Ga", 0.75, 0.75, 0.2041], ["As", 0.125, 0.375, 0.1701], ["As", 0.375, 0.125, 0.1701], ["As", 0.125, 0.875, 0.1701], ["As", 0.375, 0.625, 0.1701], ["As", 0.625, 0.375, 0.1701], ["As", 0.875, 0.125, 0.1701], ["As", 0.625, 0.875, 0.1701], ["As", 0.875, 0.625, 0.1701], ["Ga", 0.0, 0.25, 0.1361], ["Ga", 0.25, 0.0, 0.1361], ["Ga", 0.0, 0.75, 0.1361], ["Ga", 0.25, 0.5, 0.1361], ["Ga", 0.5, 0.25, 0.1361], ["Ga", 0.75, 0.0, 0.1361], ["Ga", 0.5, 0.75, 0.1361], ["Ga", 0.75, 0.5, 0.1361], ["As", 0.125, 0.125, 0.1021], ["As", 0.375, 0.375, 0.1021], ["As", 0.125, 0.625, 0.1021], ["As", 0.375, 0.875, 0.1021], ["As", 0.625, 0.125, 0.1021], ["As", 0.875, 0.375, 0.1021], ["As", 0.625, 0.625, 0.1021], ["As", 0.875, 0.875, 0.1021], ["Ga", 0.9984, 0.0019, 0.0684], ["Ga", 0.2505, 0.2474, 0.0672], ["Ga", 0.9957, 0.505, 0.0675], ["Ga", 0.2506, 0.7476, 0.068], ["Ga", 0.5034, 0.9981, 0.0673], ["Ga", 0.7476, 0.2526, 0.0673], ["Ga", 0.4975, 0.4992, 0.0682], ["Ga", 0.7521, 0.7508, 0.0689], ["As", 0.1224, 0.3775, 0.0343], ["As", 0.3742, 0.116, 0.032], ["As", 0.1242, 0.8747, 0.0355], ["As", 0.3673, 0.6159, 0.0325], ["As", 0.6208, 0.3793, 0.0333], ["As", 0.8742, 0.1264, 0.0332], ["As", 0.6376, 0.8774, 0.0338], ["As", 0.8685, 0.6299, 0.0329], ["Ga", 0.016, 0.2374, 0.0007], ["Ga", 0.2235, 0.0104, 0.9984], ["Ga", 0.9841, 0.7719, 0.0004], ["Ga", 0.2626, 0.4642, 0.9963], ["Ga", 0.4787, 0.2675, 0.0009], ["Ga", 0.7833, 0.9812, 0.9968], ["Ga", 0.5179, 0.7338, 0.005], ["Ga", 0.7158, 0.5316, 0.9991], ["O", 0.3661, 0.3567, 0.9797], ["Ca", 0.1524, 0.1485, 0.6261], ["Ca", 0.713, 0.4298, 0.5808], ["O", 0.283, 0.0906, 0.5105], ["O", 0.4976, 0.0344, 0.6686], ["O", 0.4563, 0.7332, 0.4281], ["Ca", 0.7521, 0.5415, 0.9186], ["Ca", 0.0216, 0.04, 0.9472], ["O", 0.5299, 0.5448, 0.4826], ["O", 0.4783, 0.077, 0.5762], ["Ca", 0.5465, 0.2294, 0.3836], ["O", 0.1817, 0.08, 0.673], ["O", 0.0068, 0.2411, 0.5164], ["Ca", 0.8947, 0.5502, 0.5414], ["Ca", 0.2513, 0.7393, 0.9684], ["Ca", 0.4689, 0.96, 0.53], ["Ca", 0.7418, 0.5761, 0.4777], ["Ca", 0.3135, 0.318, 0.4192], ["Ca", 0.9321, 0.9735, 0.6176], ["O", 0.0505, 0.7796, 0.8722], ["Ca", 0.7709, 0.2052, 0.4309], ["O", 0.1923, 0.4895, 0.957], ["O", 0.4816, 0.794, 0.6266], ["O", 0.8146, 0.6285, 0.6478], ["Ca", 0.7852, 0.9979, 0.3778], ["Ca", 0.7207, 0.9419, 0.9127], ["O", 0.7015, 0.8474, 0.6767], ["Ca", 0.9907, 0.4993, 0.9597], ["Ca", 0.0365, 0.2739, 0.3951], ["O", 0.2228, 0.5113, 0.4324], ["O", 0.1516, 0.1098, 0.909], ["O", 0.1475, 0.1805, 0.4336], ["O", 0.9269, 0.4219, 0.5867], ["O", 0.221, 0.9712, 0.6115], ["Ca", 0.4843, 0.7486, 0.4809], ["O", 0.6497, 0.3785, 0.914], ["Ca", 0.0154, 0.5387, 0.4374], ["Ca", 0.5014, 0.8331, 0.6806], ["O", 0.9471, 0.5523, 0.4894], ["Ca", 0.4826, 0.2616, 0.5975], ["O", 0.1903, 0.8469, 0.7935], ["Ca", 0.8824, 0.7683, 0.6788], ["Ca", 0.1797, 0.248, 0.4892], ["O", 0.7347, 0.4482, 0.523], ["Ca", 0.6991, 0.0282, 0.6597], ["Ca", 0.2363, 0.528, 0.3777], ["O", 0.2546, 0.9342, 0.4403], ["O", 0.0008, 0.7214, 0.5469], ["Ca", 0.1808, 0.271, 0.9405], ["Ca", 0.5774, 0.5644, 0.5362], ["O", 0.6229, 0.3507, 0.4236], ["Ca", 0.0078, 0.7564, 0.3798], ["Ca", 0.2233, 0.5543, 0.9061], ["O", 0.5098, 0.9565, 0.476], ["O", 0.7474, 0.6344, 0.5744], ["Ca", 0.6812, 0.7515, 0.6249], ["Ca", 0.3076, 0.4474, 0.5725], ["O", 0.5055, 0.4391, 0.5738], ["Ca", 0.2511, 0.7337, 0.433], ["Ca", 0.2669, 0.3889, 0.8433], ["Ca", 0.8747, 0.254, 0.6199], ["O", 0.543, 0.215, 0.9632], ["Ca", 0.2921, 0.1429, 0.8735], ["O", 0.5847, 0.0163, 0.3753], ["O", 0.2416, 0.21, 0.827], ["Ca", 0.2252, 0.0399, 0.7978], ["Ca", 0.9605, 0.7624, 0.491], ["O", 0.2754, 0.7024, 0.4884], ["O", 0.0232, 0.5466, 0.379], ["Ca", 0.0339, 0.0645, 0.7048], ["O", 0.2072, 0.7258, 0.3782], ["O", 0.9758, 0.2778, 0.959], ["O", 0.605, 0.6286, 0.9796], ["O", 0.048, 0.698, 0.9657], ["O", 0.8957, 0.3645, 0.3541], ["O", 0.257, 0.9548, 0.8596], ["Ca", 0.3321, 0.0561, 0.7041], ["O", 0.7494, 0.2025, 0.3769], ["Ca", 0.1789, 0.8515, 0.7405], ["O", 0.7593, 0.9961, 0.5342], ["O", 0.727, 0.7425, 0.9148], ["O", 0.7965, 0.4618, 0.9669], ["Ca", 0.0697, 0.3117, 0.5616], ["O", 0.4394, 0.4481, 0.3777], ["Ca", 0.0575, 0.9779, 0.8732], ["O", 0.1924, 0.0505, 0.7444], ["O", 0.2181, 0.9332, 0.9596], ["O", 0.2663, 0.2619, 0.5925], ["Ca", 0.1636, 0.6228, 0.5277], ["O", 0.9993, 0.7569, 0.4351], ["O", 0.8034, 0.7975, 0.3748], ["O", 0.3733, 0.3055, 0.4706], ["O", 0.9083, 0.3556, 0.4331], ["O", 0.9001, 0.1082, 0.6576], ["O", 0.635, 0.5969, 0.3615], ["O", 0.4022, 0.1371, 0.4096], ["Ca", 0.9363, 0.766, 0.9207], ["O", 0.9522, 0.5582, 0.9082], ["Ca", 0.4193, 0.9779, 0.6222], ["Ca", 0.7091, 0.0011, 0.4815], ["O", 0.3321, 0.7087, 0.9181], ["Ca", 0.7381, 0.8038, 0.5432], ["Ca", 0.2325, 0.0497, 0.3955], ["Ca", 0.2201, 0.9058, 0.497], ["Ca", 0.141, 0.8067, 0.5824], ["Ca", 0.2169, 0.7714, 0.8404], ["O", 0.7451, 0.5978, 0.4269], ["Ca", 0.681, 0.0775, 0.5765], ["Ca", 0.9297, 0.623, 0.6089], ["O", 0.7603, 0.7707, 0.4879], ["Ca", 0.8707, 0.3369, 0.4902], ["O", 0.3053, 0.3483, 0.8959], ["O", 0.1383, 0.1415, 0.9857], ["O", 0.0173, 0.7976, 0.6279], ["Ca", 0.9473, 0.0643, 0.5304], ["O", 0.7417, 0.9412, 0.61], ["Ca", 0.0243, 0.9797, 0.4397], ["Ca", 0.1699, 0.8745, 0.6615], ["O", 0.0279, 0.9473, 0.4935], ["O", 0.1251, 0.137, 0.3532], ["Ca", 0.2714, 0.0768, 0.5634], ["Ca", 0.9983, 0.6051, 0.8595], ["Ca", 0.7811, 0.4447, 0.3967], ["O", 0.4422, 0.8237, 0.9753], ["O", 0.5396, 0.7672, 0.5376], ["Ca", 0.4667, 0.9224, 0.4138], ["O", 0.9986, 0.1359, 0.5868], ["Ca", 0.571, 0.3375, 0.4762], ["O", 0.7194, 0.044, 0.9605], ["O", 0.3653, 0.9086, 0.3616], ["O", 0.2956, 0.881, 0.5499], ["O", 0.513, 0.9415, 0.9166], ["Ca", 0.5205, 0.015, 0.9657], ["O", 0.0014, 0.9657, 0.3812], ["O", 0.9147, 0.9626, 0.9077], ["Ca", 0.373, 0.0986, 0.4622], ["O", 0.8095, 0.9977, 0.4327], ["Ca", 0.7413, 0.2702, 0.952], ["O", 0.1832, 0.5599, 0.8518], ["Ca", 0.4062, 0.744, 0.5778], ["Ca", 0.7942, 0.7852, 0.4296], ["Ca", 0.3155, 0.9079, 0.9111], ["O", 0.0333, 0.87, 0.7025], ["Ca", 0.4713, 0.3552, 0.9294], ["O", 0.2457, 0.6326, 0.5773], ["Ca", 0.3253, 0.4986, 0.4798], ["Ca", 0.5305, 0.7436, 0.9314], ["O", 0.2118, 0.3338, 0.374], ["O", 0.906, 0.894, 0.9801], ["Ca", 0.5483, 0.5644, 0.4158], ["O", 0.6873, 0.2491, 0.6044], ["O", 0.2086, 0.4291, 0.5261], ["O", 0.318, 0.8594, 0.6998], ["O", 0.7205, 0.2039, 0.4813]]}, "definitions": "The barrier for holes is the channel's valence edge less the insulator's, and that for electrons is the insulator's conduction edge less the channel's. By our own rule, the glass's valence edge passes over one filled level for every 20 anions, which in oxides usually puts it 0.2 to 0.7 eV under the highest, and with nitrogen can put it further. Its conduction edge passes over up to as many empty levels that are spread over fewer than ten atoms.", "run_times": ["r²SCAN and HSE06 on the channel's crystal in our DFT code (8 atoms): 46 s on 16 vCPUs (Intel Xeon).", "melt, quench and vibrations of the glass with PET-MAD, 6 runs (112 atoms): 1,870 to 2,284 s each on 4 vCPUs (AMD EPYC).", "r²SCAN relaxation of the glass in our DFT code, 6 runs (112 atoms): 133 to 741 s each on 16 vCPUs (AMD EPYC).", "levels of the glass in our DFT code, once with HSE06 and twice with dielectric-dependent PBE0, 6 runs (112 atoms): 326 to 710 s each on 16 vCPUs (AMD EPYC, Intel Xeon).", "melt and quench of the insulator on the channel with PET-MAD, 10 runs (242 atoms): 567 to 1,224 s each on 16 vCPUs (AMD EPYC, Intel Xeon).", "r²SCAN relaxation of the stack in our DFT code, 10 runs (242 atoms): 323 to 1,012 s each on 16 vCPUs (AMD EPYC, Intel Xeon)."]}